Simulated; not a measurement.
{"formula": "VSb2O5", "space_group": "C2/c", "property": "altermagnetism and spin splitting", "method": {"name": "r²SCAN+U (U = 1 eV on V)", "program": "dft", "known_error": "Its classing of a given order agreed with a second analysis for all 137 antiferromagnets in our tests, so it is as sure as the calculated order and structure."}, "notes": ["The values leave out spin–orbit coupling.", "The remaining notes are on the crystal's structure and ground state.", "r²SCAN+U can choose the wrong magnetic order, or give one to a crystal that really has none.", "A U can give moments to a compound with one d electron that really has none, as it does the metal SrVO₃, and VO₂, whose ions really pair."], "structure": {"cell": {"a": 18.068, "b": 4.887, "c": 5.511, "beta": 95.34}, "sites": [["V", "4e", 0, 0.1297, 0.25], ["Sb", "8f", 0.161, 0.2182, 0.6516], ["O", "4e", 0, 0.4563, 0.25], ["O", "8f", 0.0708, 0.0006, 0.0239], ["O", "8f", 0.2055, 0.09, 0.3528]], "relaxed_in": "r²SCAN+U (U = 1 eV on V)", "starting_structure": "a measured one from the Crystallography Open Database"}, "values": {"is_altermagnet": false, "largest_spin_moment_within_a_sphere_μB": 0.69}, "ground_state": {"method": "r²SCAN+U", "program": "dft", "energy_above_hull_meV_per_atom": 15, "magnetic_order": "antiferromagnetic"}, "notes_on_the_results": {"notes": ["In the calculated order, spins are opposed in all of the V–V pairs at 3.03 Å. The real crystal's pattern can be another.", "It isn't an altermagnet, since a translation takes one spin's atoms to the other's, which makes the two spins' bands the same at every k-point. None of the orders that were searched is one."]}}